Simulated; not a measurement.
{"formula": "Rb4TlZn3F12", "space_group": "Im-3m", "property": "refractive index and optical absorption", "method": {"name": "r²SCAN by independent particles, moved to HSE06's gap, without excitons, local fields, phonons or spin–orbit coupling", "program": "dft", "known_error": "We have no test on magnets, and in our tests on 54 other crystals with direct gaps over 1.2 eV, it missed the refractive index measured below the gap by 3% on average."}, "notes": ["The onsets share the error of HSE06's gap. We have no test on such magnets, and in our tests on 44 magnetic insulators of 3d metals HSE06 missed the measured gap by 0.7 eV on average.", "The remaining notes are on the crystal's structure and ground state.", "r²SCAN can choose the wrong magnetic order, or give one to a crystal that really has none."], "caution": "Some of these results are doubtful; see the notes after them.", "structure": {"cell": {"a": 8.507}, "sites": [["Rb", "8c", 0.25, 0.25, 0.25], ["Tl", "2a", 0, 0, 0], ["Zn", "6b", 0, 0.5, 0.5], ["F", "12d", 0.25, 0, 0.5], ["F", "12e", 0.2726, 0, 0]], "relaxed_in": "r²SCAN", "starting_structure": "a calculated one from the Alexandria database"}, "values": {"refractive_index_at_long_wavelengths": 1.87, "electronic_permittivity": 3.48, "refractive_index_at_589_nm": 1.34, "abbe_number": null, "onset_of_direct_absorption_at_1_per_μm_eV": 1.41, "onset_above_band_gap_eV": 0.0, "onset_of_direct_absorption_at_10_per_μm_eV": 1.41, "direct_absorption_at_589_nm_per_μm": 0, "efficiency_of_an_ideal_solar_cell_0.5_μm_thick_by_direct_absorption_percent": 14.7}, "ground_state": {"method": "r²SCAN", "program": "dft", "energy_above_hull_meV_per_atom": 56, "magnetic_order": "antiferromagnetic"}, "notes_on_the_results": {"notes": ["Every transition is moved up by 0.87 eV, which makes the least direct gap 1.41 eV, as in HSE06. That is also its band gap. The calculated cell, of 40 atoms, is nearly 8 copies of a smaller one, whose bands it folds together, so the least direct gap here may be an indirect gap of that smaller cell.", "The transition across r²SCAN's least direct gap is weak: its Kane energy 2|p|²/m is 0.36 eV, as a mean over polarisations. No transition at that point up to 3.0 eV higher has a mean Kane energy of 1 eV. But absorption is strong just above that gap, so the transition across the least direct gap doesn't describe the edge.", "Up to 8 eV, the mean ε₂, smoothed by 0.1 eV, has peaks of 7.2 at 1.5 eV, 1.2 at 3.7 eV, 1.9 at 5.6 eV and 0.74 at 7.0 eV.", "The index rises by 0.4596 from 656 to 486 nm, for an Abbe number of 0.8, which doesn't count, since the crystal absorbs at or near those wavelengths.", "Sunlight (AM1.5G) offers 32.4 mA/cm² above the band gap of 1.41 eV, of which a film 500 nm thick on a mirror, with no reflection at its front, absorbs 14.6. With only the radiative loss of a perfect absorber with that gap, a film's efficiency would be 14.7%. That is as uncertain as the absorption near the edge.", "The shift exceeds the gap that it corrects, so the strength of the absorption near the edge is uncertain. Where that absorption is strong, the index is uncertain too, even at long wavelengths. In a magnet one shift for all transitions is crude, and those within an ion's own shell, which colour many such crystals, are missing. If p, d or f levels of Tl form a band edge, spin–orbit coupling mixes them, which can brighten a weak or forbidden transition, though not one that parity forbids.", "The remaining notes are on the crystal's structure and ground state.", "The ground state's band edges weren't searched for again with spin–orbit coupling, so its gap with that may be too wide.", "In r²SCAN, a gap as narrow as this crystal's is often half the real one, or less.", "By the formula's charges, its Tl has a partly filled s shell, so in the real crystal those ions may split into two valences, and have no moments. In our tests the lowest forms of BaBiO₃, SrBiO₃ and BiO₂ had two Bi sites and no moments."]}, "run_times": {"this_property": ["HSE06 single point with band energies (40 atoms, 3×3×3 k-mesh, bands at 3 k-points, spin-polarised): 46 s on 32 vCPUs (Intel Xeon).", "r²SCAN single point with independent-particle optics (40 atoms, 54 k-points, 296 bands, k·p interpolation between the k-points, spin-polarised): 87 s on 16 vCPUs (Intel Xeon).", "r²SCAN single point with independent-particle optics (40 atoms, 54 k-points, 1 k-point for the optics, 52 empty bands, spin-polarised): 26 s on 16 vCPUs (Intel Xeon).", "Together these used 55 vCPU-minutes."]}}